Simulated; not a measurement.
{"formula": "BaAg2O2", "space_group": "I4_1/amd", "property": "point defect", "of": {"defect": "La on Ba's site"}, "method": {"name": "HSE06 supercell at one k-point, with the atoms held where r²SCAN left them after a search in PBEsol, and corrected for its size", "program": "VASP 6.6.1, with our DFT code for the band gap and the permittivities, and pydefect 0.10.1 for the correction"}, "notes": ["Charges from +1 to −1 were calculated, in a supercell of 50 atoms whose images lie 10.7 Å apart. There, at one mean-value k-point, away from Γ, VASP relaxed twelve defect structures with PBEsol, and then, with r²SCAN, the best at each charge that the defect held. A relaxation stops, often at its first step in the second functional, once it is predicted to gain under 4 meV more in the first or 8 meV in the second, and that gain is counted. One that runs out of steps may have up to 50 meV left. The size correction (after Kumagai and Oba) uses a static permittivity of 10.4 to 19.9 by axis.", "Where La has a partly filled d or f shell, its levels are less sure, since its structures and spins come from semilocal functionals, and a hybrid too can misplace such a shell.", "This La has its usual valence at a charge of +1, so at −1 the last electrons may be trapped on the host's atoms beside it. Only the nearest neighbours are listed, so longer bonds may be left out.", "The remaining notes are on the crystal's structure and ground state.", "r²SCAN puts Cu's and Ag's filled d levels too high, so such a compound's gap is typically 0.8 to 1.5 eV too narrow, and can close."], "caution": "Some of these results are doubtful; see the notes after them.", "values": {"host_band_gap_eV": 3.06, "stable_charges": null, "transition_levels": [{"charges": "+1/-1", "above_valence_band_eV": null, "below_conduction_band_eV": null}]}, "structure": {"origin_choice": 2, "cell": {"a": 5.856, "c": 10.813}, "sites": [["Ag", "8c", 0, 0, 0], ["Ba", "4b", 0, 0.25, 0.375], ["O", "8e", 0, 0.25, 0.1363]], "relaxed_in": "r²SCAN", "starting_structure": "a calculated one from the Materials Project"}, "ground_state": {"method": "r²SCAN", "program": "our DFT code", "energy_above_hull_meV_per_atom": 17, "magnetic_order": "none"}, "notes_on_the_results": {"notes": ["VASP then ran HSE06 on two of the defect's structures and on the perfect cell, with the atoms held. Those are the states that were stable in r²SCAN or might become so, with any other spin that lay lowest in PBEsol but that neither of the two could hold, and the hybrid hasn't tested any other charge. The valence-band top is the perfect cell's highest level, moved by r²SCAN's step from its k-point to the true top, and the gap of 3.1 eV is HSE06's by our DFT code.", "The study in r²SCAN has these doubts. At a charge of −1, but for the move of the conduction-band bottom to HSE06's, electrons are bound hardly more deeply than in the perfect crystal, if at all, and may lie on the host. So that charge isn't counted. Whether a charge more negative than +1 is stable isn't known, since that turns on an energy that this method can't give. The hybrid ran only on its structures, so a level beside a charge of −1 isn't settled here either.", "As the Fermi level rises through the gap, the defect's charge seems to go from +1 to −1. (+1/−1) isn't settled, and came out 2.91 eV above the valence-band top and 0.15 eV below the conduction-band bottom. It takes more than one electron at once (negative U), and there the charge 0 lies 0.11 eV higher by a hydrogen-like estimate.", "Counting from the valence-band top, the study from r²SCAN's energies, in the same gap, has (+1/−1) at 2.89 eV. Not all of that study's levels are settled.", "At a charge of +1, it has 6 O at 2.40 to 2.55 Å, where Ba had 6 O at 2.58 to 2.93 Å. At a charge of −1, it has 6 O at 2.16 to 2.98 Å, where Ba had 6 O at 2.58 to 2.93 Å, and one O atom has moved 1.0 Å towards the defect's site.", "HSE06 often makes so wide a gap too narrow, by a few tenths of an eV or, in the widest, by over 2 eV, so levels may lie further from one edge or both than is given, and one just inside the true gap may be missed."], "on_the_method": {"known_error": "Twenty donors' levels were 0.13 eV from measured ones on average, but the eight deeper than 0.1 eV were 0.3 off and the worst 1.2."}}, "run_times": {"this_property": ["Our DFT code, r²SCAN single point (10 atoms, 75 k-points): 5 s on 4 vCPUs (Intel Xeon Platinum 8488C).", "Our DFT code, HSE06 single point (10 atoms, 75 k-points): 20 s on 16 vCPUs (AMD EPYC).", "Our DFT code, r²SCAN single point with band energies (10 atoms, 5×5×5 k-mesh, bands at 4 k-points): 8 s on 4 vCPUs (AMD EPYC).", "Our DFT code, r²SCAN DFPT Γ-point phonons, permittivity and Born charges with their ground state (10 atoms, 75 k-points, further k-points of its own for the field's response): 18 s on 16 vCPUs (AMD EPYC).", "pydefect, finite-size charge corrections, 13 runs: 2 to 3 s each on 4 vCPUs, summing to 37 s.", "Its runs, timed or not, include those on the perfect crystal, and the semilocal search for the defect's structures."]}}